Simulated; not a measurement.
{"formula": "WFe4Pt", "space_group": "F-43m", "property": "plasma frequency and Fermi velocity", "method": {"name": "r²SCAN", "program": "The DFT code and BoltzTraP2 26.3.1", "known_error": "In our tests on 28 metals, its plasma frequencies missed the measured ones by 13% in the median and were mostly too high, most of all in the magnets Fe and FeSn, at 1.7 and 2.6 times the measured."}, "notes": ["BoltzTraP2 interpolated the bands from 104 irreducible k-points. The sums over the Fermi surface are at 300 K, without spin–orbit coupling. The plasma frequency is Drude's, unscreened. All electrons are taken to have one mean free path λ, which isn't calculated. Correlations that make electrons heavier are left out.", "These are the figures of the magnetic order that is given, and can change much with that order.", "The remaining notes are on the crystal's structure and ground state.", "r²SCAN puts the magnetic metals Cr, Fe and Co too low in energy beside many of their compounds, so one that has been made can seem unstable, most of all where that element is among its competing phases.", "The magnetic orders were compared without spin–orbit coupling, which is strong on W, and can change which is lowest.", "r²SCAN can give a metal moments that are too large, or that the real one lacks, and can choose the wrong order."], "values": {"plasma_frequency_eV": 3.65, "rms_fermi_velocity_1e5_m_per_s": 3.11, "resistivity_times_mean_free_path_1e-16_ohm_m2": 12.0, "spin_polarisation_of_current_percent": 4}, "structure": {"cell": {"a": 6.724}, "sites": [["W", "4a", 0, 0, 0], ["Fe", "16e", 0.6258, 0.6258, 0.6258], ["Pt", "4c", 0.25, 0.25, 0.25]], "relaxed_in": "r²SCAN", "starting_structure": "a calculated one from the Alexandria database"}, "ground_state": {"method": "r²SCAN", "program": "dft", "energy_above_hull_meV_per_atom": 148, "magnetic_order": "ferrimagnetic"}, "notes_on_the_results": {"notes": ["The mean plasma frequency is 2.63 eV for the majority spin and 2.52 eV for the minority spin, which add in squares. In these sums the two spins have 0.26 and 0.40 states per eV and atom, with root-mean-square velocities of 3.57 and 2.77 × 10⁵ m/s. With one relaxation time, the current's spin polarisation is 4%, in favour of the majority spin."]}, "run_times": {"this_property": ["r²SCAN single point with band energies, 2 runs (6 atoms, 11×11×11 k-mesh, spin-polarised): 23 s (bands at 45 k-points) and 27 s (bands at 104 k-points) on 4 vCPUs (AMD EPYC).", "r²SCAN single point with band energies (6 atoms, 11×11×11 k-mesh, bands at 320 k-points, spin-polarised): 24 s on 16 vCPUs (AMD EPYC).", "BoltzTraP2, band interpolation and Boltzmann transport, 2 runs (6 atoms, 8 bands): 7 s (45 irreducible k-points) and 7 s (104 irreducible k-points) on 4 vCPUs (Intel Xeon).", "Together these used 11 vCPU-minutes."]}}